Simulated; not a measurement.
{"formula": "Sr2BN2Br", "space_group": "R-3m", "property": "elastic stiffness", "method": {"name": "r²SCAN, from the stresses under strains of about 1% with the atoms relaxed, at 0 K", "program": "dft", "known_error": "In our tests of r²SCAN on semiconductors and insulators without moments, the bulk modulus was typically 6% from the measured one (167 crystals), and the shear modulus 4%, mostly too high (57)."}, "notes": ["The constants are the independent ones, in Voigt's notation, with x along a and y in the plane of a and b.", "The first three moduli are a polycrystal's, as Hill's means of Reuss's and Voigt's bounds, and they give the sound speeds and the Debye temperature. The hydrostatic bulk modulus is a single crystal's, in the limit of zero pressure. The minimum conductivity is Cahill's estimate of what vibrations alone would carry in the same solid fully disordered, at high temperature, and isn't the crystal's.", "An elastically stable crystal can still have unstable vibrations.", "The remaining notes are on the crystal's structure and ground state.", "The gap in r²SCAN is typically 20 to 30% too narrow, by our tests."], "structure": {"cell": {"a": 4.121, "c": 26.585}, "sites": [["Sr", "6c", 0, 0, 0.252], ["B", "3a", 0, 0, 0], ["N", "6c", 0, 0, 0.0505], ["Br", "3b", 0, 0, 0.5]], "relaxed_in": "r²SCAN", "starting_structure": "a calculated one from the Materials Project"}, "values": {"bulk_modulus_GPa": 49.1, "shear_modulus_GPa": 17.5, "young_modulus_GPa": 46.9, "poisson_ratio": 0.34, "elastically_stable": true, "elastic_constants_GPa": {"C11": 84.4, "C12": 38.0, "C13": 30.3, "C33": 77.4, "C44": 11.4, "C14": 3.6}, "density_g_per_cm3": 3.75, "hydrostatic_bulk_modulus_GPa": 48.9, "bulk_modulus_bounds_GPa": [48.9, 49.3], "shear_modulus_bounds_GPa": [15.9, 19.0], "universal_anisotropy_index": 0.98, "bulk_over_shear_modulus": 2.81, "young_moduli_along_x_y_z_GPa": [61.0, 61.0, 62.4], "linear_compressibilities_along_x_y_z_per_TPa": [6.17, 6.17, 8.09], "longitudinal_sound_speed_km_per_s": 4.4, "transverse_sound_speed_km_per_s": 2.16, "mean_sound_speed_km_per_s": 2.43, "debye_temperature_K": 259, "minimum_lattice_thermal_conductivity_W_per_m_K": 0.62}, "measured": ["Measured on Sr2(BN2)Br (trigonal): density 3.77 g/cm³ (X-ray density)."], "ground_state": {"method": "r²SCAN", "program": "dft", "energy_above_hull_meV_per_atom": 0, "magnetic_order": "none"}, "run_times": {"this_property": ["r²SCAN relaxation in a fixed cell for the elastic constants, 5 runs (6 atoms, 196 k-points): from 6 s (2 steps) to 25 s (4 steps) on 4 vCPUs, summing to 72 s."]}}